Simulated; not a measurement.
{"formula": "MnGa2AlSe6", "space_group": "C2/c", "property": "orbital make-up of the electronic states", "method": {"name": "r²SCAN, with Löwdin's projections of the states", "program": "our DFT code", "known_error": "In our tests on 61 crystals, our DFT code and VASP agreed within 0.05 eV on a centre and 1 point on a share nine times in ten, but another choice of orbitals often changes a share by 10 to 60% of itself, and typically moves a centre by 0.1 eV, or by 0.3 for an early metal's d and 0.7 for a metal's p."}, "notes": ["Our DFT code projects the states on free atoms' orbitals, made orthogonal by Löwdin's method, and our own script averages over energy, so counts and shares are approximate.", "A shell's centre is the mean energy of the middle 80% of its filled states, over all its element's atoms, and its marks are the means around their 10% and 90% points. Its count includes its share of the bonds, so a formally empty shell has one too.", "Energies are from the Fermi level, and states are counted down to −12 eV, or −17 for Ga 4s, Ga 4p, Al 3p and Se 4p. A shell may have gaps between its marks, so its centre is a mean and needn't be a level. Weight in a distant band can pull a mark far out, and the centre too.", "Densities of states are of both spins, and are converged to about 5%, except beside narrow peaks and in dips. Those at the Fermi level are averaged over about 0.1 eV, so beside a steep edge they take in its tail.", "The rest of the states lies in shells that aren't named, such as most elements' outer s, or in no orbital, as between the atoms. Most metals' empty p shells aren't projected on, so their neighbours' counts and shares take in part of that weight.", "These states are calculated without spin–orbit coupling, which would split Se 4p.", "The remaining notes are on the crystal's structure and ground state.", "Without a U, r²SCAN can turn an insulating sulfide or selenide with moments into a metal, as r²SCAN did GaV₄S₈ in our tests, though most such metals had no gap in HSE06 either.", "r²SCAN can give a metal moments that are too large, or that the real one lacks, and can choose the wrong order."], "values": {"filled_shells": {"Mn 3d": {"electrons_per_atom": 5.3, "centre_eV": -3.42, "lower_mark_eV": -4.5, "upper_mark_eV": -1.6}, "Ga 4s": {"electrons_per_atom": 1.0, "centre_eV": -7.73, "lower_mark_eV": -13.8, "upper_mark_eV": -4.3}, "Ga 4p": {"electrons_per_atom": 1.7, "centre_eV": null, "lower_mark_eV": null, "upper_mark_eV": -2.1}, "Al 3p": {"electrons_per_atom": 1.8, "centre_eV": null, "lower_mark_eV": null, "upper_mark_eV": -2.3}, "Se 4p": {"electrons_per_atom": 4.6, "centre_eV": -2.95, "lower_mark_eV": -5.9, "upper_mark_eV": -0.9}}, "states_at_the_fermi_level_per_eV_per_atom": 0.22, "mean_states_per_eV_per_atom_in_ranges_from_the_fermi_level": {"−1.5 to 0 eV": 0.44, "−0.3 to 0 eV": 0.24, "0 to 0.3 eV": 0.24, "0 to 1.5 eV": 0.11}, "shares_at_the_fermi_level_percent": {"Se 4p": 72, "Mn 3d": 20, "Ga 4p": 2, "Al 3p": 1, "Ga 4s": 1, "the rest": 4}, "states_at_the_fermi_level_per_eV_per_atom_of_its_element": {"Mn 3d": 0.43, "Ga 4s": 0.008, "Ga 4p": 0.025, "Al 3p": 0.016, "Se 4p": 0.26}}, "structure": {"cell": {"a": 12.264, "b": 11.393, "c": 6.571, "beta": 100.34}, "sites": [["Mn", "4e", 0, 0.0947, 0.25], ["Ga", "8f", 0.1826, 0.4078, 0.2943], ["Al", "4e", 0, 0.7413, 0.25], ["Se", "8f", 0.112, 0.0876, 0.624], ["Se", "8f", 0.1262, 0.235, 0.0962], ["Se", "8f", 0.1275, 0.4097, 0.6256]], "relaxed_in": "r²SCAN", "starting_structure": "a calculated one from the Alexandria database"}, "ground_state": {"method": "r²SCAN", "program": "our DFT code", "energy_above_hull_meV_per_atom": 93, "magnetic_order": "ferromagnetic"}, "notes_on_the_results": {"notes": ["Part of Ga 4p lies far down, among the s bands, which pull its lower mark down to −13.4 eV, and can pull its centre too, which comes out at −6.07 eV, so neither is given as a value.", "Part of Al 3p lies far down, among the s bands, which pull its lower mark down to −13.6 eV, and can pull its centre too, which comes out at −6.85 eV, so neither is given as a value.", "Within 1.5 eV of the Fermi level the density of states, per eV and atom and averaged over about 0.1 eV, is highest (0.77) at the lower end of that range. Unaveraged, it is under 0.002, as in a gap or a very light band, from about +0.58 to +1.08 eV."]}, "run_times": {"this_property": ["Our DFT code, r²SCAN single point with density of states (20 atoms, 150 k-points, 640-point k-mesh for the density of states, spin-polarised): 3.5 min on 16 vCPUs (AMD EPYC)."]}}